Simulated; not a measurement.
{"formula": "Rb5Pu2F12", "space_group": "C2/m", "property": "relaxed structure and formation energy", "method": {"name": "r²SCAN", "program": "dft", "known_error": "On compounds of Pa to Cm in our tests, with or without rVV10, it missed over 50 measured formation enthalpies by 0.07 to 0.08 eV per atom and 147 volumes by 2.2% on average."}, "notes": ["A learned potential took the relaxation's first steps, and DFT finished it. No distortion of lower symmetry was looked for, except any that an order of spins or orbitals brings, so the crystal may be unstable against one.", "The values with spin–orbit coupling rest on a further run, with no atom moved and the spins started along c. All the others leave it out. With Pa to Cm we haven't tested the coupling's effect on the formation energy against measurement, and it can differ much between functionals and between programs.", "The hull is built from a list of measured and predicted phases of these elements, in the same method. Most of those were relaxed by a learned potential and then loosely by DFT, which in a few left the potential's cell as it was.", "In our tests the cohesive energies of Th to Cm missed by up to 1 eV per atom.", "The density takes Pu's mass number as 244.", "A label such as Rb1 counts that element's sites, in the structure's order.", "The formation energy is relative to bcc Rb, distorted δ-Pu (not its usual form, antiferromagnetic in r²SCAN, unlike the real metal) and F₂ molecules.", "Our list of phases has no other structure of this formula, so none was compared.", "A partly filled 5f shell has several states in r²SCAN, and a calculation can end in one that is up to 0.1 eV per atom above the lowest, with another gap and another ranking of the magnetic orders.", "The moments on plutonium are the spins alone, without the orbital moment, which opposes the spin and is usually as large or larger. The real moments on plutonium, and their order, may be quite different, or they may vanish.", "Plutonium has no stable isotope, so this crystal is radioactive.", "r²SCAN can give a metal moments that are too large, or that the real one lacks, and can choose the wrong order."], "caution": "Some of these results are doubtful; see the notes after them.", "values": {"formation_energy_eV_per_atom": -3.485, "energy_above_hull_meV_per_atom": 15, "cohesive_energy_eV_per_atom": 4.58, "band_gap_eV": 0.0, "states_at_fermi_level_per_eV_per_atom": 0.54, "unenhanced_sommerfeld_coefficient_mJ_per_K2_per_mol_of_atoms": 1.28, "density_g_per_cm3": 5.03, "volume_Å3_per_atom": 19.87, "magnetic_order": "ferromagnetic", "kind_of_order_is_decided_in_this_method": false, "net_moment_μB_per_formula_unit": 9.0, "formation_energy_with_spin_orbit_eV_per_atom": -3.488, "band_gap_with_spin_orbit_eV": 0.0, "states_at_fermi_level_with_spin_orbit_per_eV_per_atom": 0.52, "dimensions_of_bonding": 3, "is_polar": false, "nearest_neighbours_Å": {"Pu–F": 2.26, "Rb–F": 2.75}, "neighbours": {"Rb1": "6 F (4 at 2.75 and 2 at 3.10 Å)", "Rb2": "9 F (7 at 2.78 to 2.93 and 2 at 3.42 Å) [1 more F at 3.60 Å]", "Rb3": "6 F (4 at 2.75 and 2 at 2.93 Å)", "Pu": "8 F at 2.26 to 2.40 Å", "F1": "2 Pu at 2.39 Å (114° apart) and 2 Rb at 2.75 and 3.10 Å", "F2": "2 Pu at 2.40 Å (117° apart) and 2 Rb at 2.75 and 2.85 Å", "F3": "1 Pu at 2.26 Å and 3 Rb (1 at 2.75, 1 at 2.78 and 1 at 2.93 Å)", "F4": "1 Pu at 2.28 Å and 4 Rb (3 at 2.75 to 2.93 and 1 at 3.42 Å)"}, "shortest_distances_of_other_pairs_Å": {"Rb–Rb": 3.47, "Rb–Pu": 3.86, "Pu–Pu": 4.0}, "lowest_mixture_of_other_formulas": [{"formula": "Rb3PuF7", "space_group": "Cm", "share_of_atoms": 0.579, "formation_energy_eV_per_atom": -3.447, "structure_is_from": "Alexandria"}, {"formula": "Rb2PuF5", "space_group": "Pnma", "share_of_atoms": 0.421, "formation_energy_eV_per_atom": -3.571, "structure_is_from": "Alexandria"}], "energy_above_that_mixture_meV_per_atom": 15}, "structure": {"cell": {"a": 13.956, "b": 8.083, "c": 7.785, "beta": 120.7}, "sites": [["Rb", "2a", 0, 0, 0], ["Rb", "4i", 0.2683, 0, 0.5108], ["Rb", "4i", 0.2979, 0, 0.9807], ["Pu", "4h", 0, 0.2474, 0.5], ["F", "4i", 0.0758, 0, 0.6892], ["F", "4i", 0.4978, 0, 0.337], ["F", "8j", 0.0856, 0.2113, 0.3222], ["F", "8j", 0.1843, 0.2874, 0.7291]], "relaxed_in": "r²SCAN", "before_relaxation": {"source": "a calculated one from the Alexandria database", "space_group": "C2/m", "cell": {"a": 14.066, "b": 8.212, "c": 7.934, "beta": 121.15}, "sites": [["Rb", "2a", 0, 0, 0], ["Rb", "4i", 0.2681, 0, 0.5093], ["Rb", "4i", 0.299, 0, 0.9838], ["Pu", "4h", 0, 0.2474, 0.5], ["F", "4i", 0.0774, 0, 0.6829], ["F", "4i", 0.498, 0, 0.3405], ["F", "8j", 0.0817, 0.212, 0.3193], ["F", "8j", 0.1842, 0.2868, 0.7302]]}}, "notes_on_the_results": {"notes": ["The states at the Fermi level are averaged over about 0.1 eV. Its bands overlap so little that this average may be what gives it most of them, so they and the Sommerfeld coefficient are only rough.", "Through its 8 F, Pu shares edges with 2 Pu. That count leaves out Rb.", "The magnetic order is undecided, since the lowest states are too close to rank with confidence.", "A distortion to a lower symmetry strains the crystal by up to 0.3% and shifts atoms by up to 0.02 Å, which is averaged out in the structure that is given.", "Any gap is under 0.05 eV, as the valence and conduction bands touch or nearly do. r²SCAN puts the filled 5f levels of plutonium too high and the empty ones too low, which can close a gap, and then makes its magnetic order unreliable. Such salts are usually insulators, so the real crystal may well have a gap."]}, "run_times": {"relaxation_and_ground_state": ["The learned potential PET-OMat, first guess at the structure, which DFT may not use (19 atoms): 12 s on 4 vCPUs (AMD EPYC).", "r²SCAN single point (19 atoms, 3×3×3 k-mesh, spin-polarised): 7.2 min on 4 vCPUs (Intel Xeon).", "r²SCAN single point, 24 runs (spin-polarised): from 27 s (19 atoms, 60 k-points, light settings) to 15 min (19 atoms, 252 k-points) on 16 vCPUs, summing to 79 min.", "r²SCAN single point, 3 runs (38 atoms, spin-polarised): from 6.1 min (120 k-points) to 79 min (126 k-points) on 32 vCPUs (Intel Xeon), summing to 92 min.", "r²SCAN relaxation, 4 runs (spin-polarised): from 3.5 min (38 atoms, 60 k-points, 2 steps) to 13 min (38 atoms, 60 k-points, 7 steps) on 16 vCPUs (Intel Xeon), summing to 26 min.", "r²SCAN relaxation, 3 runs (spin-polarised): from 7.1 min (38 atoms, 60 k-points, 2 steps) to 3.3 h (38 atoms, 126 k-points, 8 steps) on 32 vCPUs (Intel Xeon), summing to 3.6 h.", "r²SCAN single point, with its SCF unconverged (38 atoms, 126 k-points, spin-polarised): 81 min on 16 vCPUs (Intel Xeon).", "r²SCAN relaxation, with its SCF unconverged (38 atoms, 126 k-points, spin-polarised): 47 min on 16 vCPUs (Intel Xeon).", "r²SCAN single point with band energies, 2 runs (19 atoms, 252 k-points, spin-polarised): 4.1 min (bands at 325 k-points) and 5.7 min (bands at 46 k-points) on 16 vCPUs (Intel Xeon).", "r²SCAN single point with density of states (19 atoms, 60 k-points, 480-point k-mesh for the density of states, spin-polarised): 2.6 min on 16 vCPUs (Intel Xeon).", "r²SCAN+SOC single point with density of states (19 atoms, 60 k-points, 480-point k-mesh for the density of states): 48 min on 16 vCPUs (Intel Xeon).", "Together these used 243 vCPU-hours."]}}